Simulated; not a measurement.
{"formula": "MgBr2·2H2O", "space_group": "C2/m", "property": "spin–orbit splittings at the band edges", "method": {"name": "r²SCAN with spin–orbit coupling", "program": "dft", "known_error": "In our tests on 11 semiconductors with no atom heavier than tellurium, r²SCAN's split-off energies were typically 5% under the measured ones (in Carrier and Wei, arXiv:cond-mat/0403409), while its gaps are usually too narrow, and its spin splittings have had only one test against measurement (Sakano et al., arXiv:1205.3005)."}, "notes": ["The bands, and so the gap, were made self-consistent with spin–orbit coupling, with no atom moved.", "The crystal has an inversion, which with time reversal keeps every level twofold, so no band's spins are split.", "The remaining notes are on the crystal's structure and ground state.", "The gap in r²SCAN+rVV10 is typically 20 to 30% too narrow, by our tests."], "structure": {"cell": {"a": 7.631, "b": 8.664, "c": 3.847, "beta": 98.45}, "sites": [["Mg", "2a", 0, 0, 0], ["O", "4g", 0, 0.2323, 0], ["H", "8j", 0.0793, 0.2993, 0.154], ["Br", "4i", 0.2496, 0, 0.556]], "relaxed_in": "r²SCAN+rVV10", "starting_structure": "a calculated one, made by putting other elements into a structure from the Materials Project or the Crystallography Open Database and relaxing it with the learned potential PET-OMat"}, "values": {"r²SCAN_gap_without_the_coupling_eV": 5.21, "r²SCAN_gap_with_the_coupling_eV": 5.13, "valence_top_at": "Γ", "conduction_bottom_at": "Γ", "valence_spin_splitting_meV": 0, "valence_spin_splitting_coefficient_α_eV_Å": 0, "conduction_spin_splitting_meV": 0, "conduction_spin_splitting_coefficient_α_eV_Å": 0}, "ground_state": {"method": "r²SCAN+rVV10", "program": "dft", "energy_above_hull_meV_per_atom": 0, "magnetic_order": "none"}, "notes_on_the_results": {"notes": ["Without the coupling, neither edge is a threefold level that lies clear of the other bands, so no split-off energy is given."]}, "run_times": {"this_property": ["r²SCAN single point, 2 runs (9 atoms): 5 s (72 k-points) and 8 s (336 k-points) on 4 vCPUs (AMD EPYC).", "r²SCAN single point with band energies, 2 runs (9 atoms, 72 k-points): 5 s (bands at 5 k-points) and 6 s (bands at 132 k-points) on 4 vCPUs (AMD EPYC).", "r²SCAN+SOC single point with band energies (9 atoms, 72 k-points, with a search for the band edges over many further k-points): 5 s on 16 vCPUs (AMD EPYC).", "Together these used 2.9 vCPU-minutes."]}}